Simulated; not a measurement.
{"formula": "RbLuMgTe3", "space_group": "P2_1/m", "property": "Bader charges", "method": {"name": "r²SCAN+rVV10, with Bader's analysis of the density", "program": "our DFT code", "known_error": "In our tests on over 100 crystals, our DFT code's and VASP's mean charges of an element differed by 0.01 e in the median, and by about 0.3 e at most, in perchlorates, where our DFT code's match a calculation with all the electrons."}, "notes": ["Sites are numbered by element in the order of the structure's list, and are given only where an element's atoms differ by 0.05 e or more.", "A Bader charge is not an oxidation state: in a salt it's usually smaller, and in an alloy it also counts how the atoms share the space.", "Our own script averages the atoms' charges, and gives any maximum of the density on a bond between two like atoms of a non-metal or metalloid to those atoms.", "The values leave out spin–orbit coupling.", "The remaining notes are on the crystal's structure and ground state.", "The gap in r²SCAN+rVV10 is typically 20 to 30% too narrow, by our tests.", "With spin–orbit coupling a gap in r²SCAN+rVV10 is usually too narrow, so it needn't be nearer the real one than the gap without."], "structure": {"cell": {"a": 9.627, "b": 4.442, "c": 10.608, "beta": 108.8}, "sites": [["Rb", "2e", 0.2149, 0.25, 0.2446], ["Lu", "2e", 0.6694, 0.25, 0.132], ["Mg", "2e", 0.0841, 0.25, 0.6119], ["Te", "2e", 0.1144, 0.25, 0.8752], ["Te", "2e", 0.5312, 0.25, 0.8385], ["Te", "2e", 0.7807, 0.25, 0.4561]], "relaxed_in": "r²SCAN+rVV10", "starting_structure": "a calculated one from the Open Quantum Materials Database"}, "values": {"mean_charges_e": {"Rb": 0.81, "Lu": 1.82, "Mg": 1.6, "Te": -1.41}, "charges_of_unlike_sites_e": {"Te1": -1.39, "Te2": -1.26, "Te3": -1.57}, "mean_basin_volumes_Å3": {"Rb": 29.7, "Lu": 16.1, "Mg": 6.9, "Te": 51.8}}, "ground_state": {"method": "r²SCAN+rVV10", "program": "our DFT code", "energy_above_hull_meV_per_atom": 23, "magnetic_order": "none"}, "notes_on_the_results": {"notes": ["The basins leave out 3% of the cell, where the density is under 0.001 electrons per bohr³."]}, "run_times": {"this_property": ["Our DFT code, r²SCAN+rVV10 single point with Bader charges (12 atoms, 100 k-points): 20 s on 16 vCPUs (Intel Xeon)."]}}